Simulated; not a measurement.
{"series": "Single impacts of Ar at 50 eV on Ge(100), along the normal, aimed at a point 0.1 Å from the highest atom of the first element in the host's formula", "what_changes": "the surface's ending or coverage, and with it the atoms at the aim", "about": "These values are gathered from the members' own records, and the series may have further members that aren't given here. A pair of members is compared in the methods that have both. The methods disagree on it if two put it in opposite orders, each by more than any stated margin, and it's otherwise too close to tell if one is within that margin. Signs are counted likewise. A percentage is null where the mean size is within the margin. Agreement between methods doesn't show that they're right.", "quantities": [{"quantity": "the share of its energy that the projectile takes away, in %", "methods_and_checks": ["Each value is from one trajectory of a neutral atom into a slab at rest, by Born–Oppenheimer dynamics in VASP in the functional that is named. It hasn't been checked against measurements. The periodic cells are small, which can change what leaves and the damage. Such cells were tested against much larger ones with Ar, on a learned potential. Where either cell lost an atom off its top, both lost as many in about 70%. The counts of broken bonds differed by 28% of their mean. Bonds are judged by distance."], "members": [{"member": "Ge(100)-(2×1), with one Cl on each dimer atom", "note": "In r²SCAN: The Ar is reflected, and keeps 1.53 eV (3.1% of its energy). Nothing else leaves within 410 fs. The computing time ran out before the impact was over, so the slab wasn't relaxed. The run in r²SCAN was stopped early, at 410 fs. Its own record lists a doubt.", "r²SCAN": 3.1}, {"member": "bare Ge(100), with buckled dimers (p(2×2))", "note": "In r²SCAN: The Ar is reflected, and keeps 4.33 eV (8.7% of its energy). Knocked out through the back: Ge and Ge. The impact reaches the slab's back, so the slab wasn't relaxed. Its own record lists a doubt.", "r²SCAN": 8.7}]}, {"quantity": "the projectile's greatest depth beneath the top layer of Ge atoms, in Å", "methods_and_checks": ["Each value is from one trajectory of a neutral atom into a slab at rest, by Born–Oppenheimer dynamics in VASP in the functional that is named. It hasn't been checked against measurements. That layer's height is the one above which the slab at rest has about one such atom per 30 Å²."], "members": [{"member": "Ge(100)-(2×1), with one Cl on each dimer atom", "note": "Its highest Ge, which is bonded to 3 Ge and 1 Cl, lies 0.0 Å above that layer, and its highest atom of any kind 2.0 Å. The run in r²SCAN was stopped early, at 410 fs. Its own record lists a doubt.", "r²SCAN": -1.36}, {"member": "bare Ge(100), with buckled dimers (p(2×2))", "note": "Its highest Ge, which is bonded to 3 Ge, lies 0.8 Å above that layer, and its highest atom of any kind 0.8 Å. Its own record lists a doubt."}]}, {"quantity": "the greatest kinetic energy of any of the slab's atoms, in eV", "methods_and_checks": ["Each value is from one trajectory of a neutral atom into a slab at rest, by Born–Oppenheimer dynamics in VASP in the functional that is named. It hasn't been checked against measurements."], "members": [{"member": "Ge(100)-(2×1), with one Cl on each dimer atom", "note": "The run in r²SCAN was stopped early, at 410 fs. Its own record lists a doubt.", "r²SCAN": 30.71}, {"member": "bare Ge(100), with buckled dimers (p(2×2))", "note": "Its own record lists a doubt.", "r²SCAN": 42.53}]}, {"quantity": "the potential energy at the step with the greatest force on the projectile, in eV", "methods_and_checks": ["Single points in VASP on structures from one r²SCAN trajectory for each member, counted from the slab at rest and the projectile far away. All the methods share those structures, and what an impact leaves is partly chance, so their agreement doesn't make a jump between members a trend. No such energy has been checked against a measurement."], "members": [{"member": "Ge(100)-(2×1), with one Cl on each dimer atom", "note": "The run in r²SCAN was stopped early, at 410 fs. Its own record lists a doubt.", "r²SCAN": 20.95, "r²SCAN+rVV10": 20.79, "PBEsol": 19.82, "RPBE": 21.02}, {"member": "bare Ge(100), with buckled dimers (p(2×2))", "note": "Its own record lists a doubt.", "r²SCAN": 31.29, "r²SCAN+rVV10": 31.13, "PBEsol": 30.34, "RPBE": 31.76}], "agreement": {"margin": 0.2, "all methods": {"on_each_member's_sign": {"agree": 2, "disagree": 0}, "on_each_pair's_order": {"agree": 1, "disagree": 0}}, "r²SCAN+rVV10 against r²SCAN": {"on_each_member's_sign": {"agree": 2, "disagree": 0}, "on_each_pair's_order": {"agree": 1, "disagree": 0}, "mean_difference": -0.16, "mean_absolute_difference_as_percent_of_the_mean_size": 0.6, "mean_absolute_difference_in_changes_between_members_as_percent_of_their_mean_size": 0.0}, "PBEsol against r²SCAN": {"on_each_member's_sign": {"agree": 2, "disagree": 0}, "on_each_pair's_order": {"agree": 1, "disagree": 0}, "mean_difference": -1.04, "mean_absolute_difference_as_percent_of_the_mean_size": 4.0, "mean_absolute_difference_in_changes_between_members_as_percent_of_their_mean_size": 1.7}, "RPBE against r²SCAN": {"on_each_member's_sign": {"agree": 2, "disagree": 0}, "on_each_pair's_order": {"agree": 1, "disagree": 0}, "mean_difference": 0.27, "mean_absolute_difference_as_percent_of_the_mean_size": 1.0, "mean_absolute_difference_in_changes_between_members_as_percent_of_their_mean_size": 3.9}}}]}